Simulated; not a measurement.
{"subject": "Diffusion of one Zr adatom on Fe(100)", "series": ["Adatoms on Fe(100), in which the adatom changes", "Zr adatoms on metals' bcc (100) faces, in which the substrate's metal changes"], "method": {"RPBE": "Plane-wave PAW in the DFT code, with a cutoff of 420 eV (the middle of a smooth one), 3 × 3 k-points centred on Γ, Gaussian smearing of 0.15 eV extrapolated to zero, and a dipole correction. Spin is collinear, with a free moment. Each site and saddle is converged to 0.03 eV/Å on DFT's own forces, and each saddle's DFT curvature along its path is negative or nearly zero, unless a doubt says otherwise. Forces had an SCF tolerance of 1e-6 eV an atom, which is looser than the default. Each energy had the default, and the program's search for lower electronic states. In a magnetic slab that search keeps the order of the slab's moments.", "r²SCAN+rVV10": "Converged in the same way at its own lattice constant (-0.2%), with a cutoff of 510 eV. Its points began at RPBE's, and it had no search of its own for other sites or paths.", "search": "The learned potential PET-OMat-S v1.0.0, corrected to this case's 286 RPBE points, proposed the structures. From 5 unlike places it found 18 sites and traced 78 paths between sites, and 6 exchanges with one surface atom, of which DFT followed the lowest if it came within about 0.6 eV of the hops. Every energy here is DFT's, but which sites a saddle joins, and the stability of each point in other directions, rest on that corrected potential. An exchange that DFT didn't follow can still end far below the adatom's lowest site.", "left_out": "The energies have no zero-point or thermal part, and no spin–orbit coupling. The cell is neutral, and the surface has no defects but those named."}, "known_errors": ["Against 87 measured barriers on flat faces, mostly of metals, r²SCAN+rVV10's median error is 26% (0.08 eV), more often too high than too low, which misses our mark of 20%. Between cases that share an adatom or a substrate and differ by over 0.1 eV, it has the right order in 169 of 186 pairs, with a mean error of 47% of the mean difference. The measurements have errors too, and those of different laboratories sometimes differ severalfold. On the 67 that all three have, the median errors are 25% in r²SCAN+rVV10, 26% in PBEsol and 19% in RPBE.", "Against 26 measured adsorption energies of metal atoms, nearly all on metals, r²SCAN+rVV10's median error is 26% (0.53 eV; always guessing the measured median gives 15%), and it binds too strongly in 21. That misses our mark of 10%.", "A harder search from other starts, begun on another potential, was made for 24 random cases of this sort. It changed none of 31 barriers by over 0.03 eV, and 2 more had a value in only one of the searches. Rearranged structures are only met by chance, and it met one over 0.1 eV below the usual search's lowest in 1 of those cases. In one its lowest site was 1.6 eV (20%) higher.", "In 15 random cases on flat metals, two more layers with a finer k-mesh and more vacuum changed barriers by a mean of 0.01 eV (2% of their mean size) and at most 0.03 eV, and adsorption energies by a mean of 0.04 eV (1% or less of their mean size) and at most 0.14 eV. In 1 case the larger cell gave no barrier. In one more the two cells' lowest sites were unlike structures, 2.8 eV apart.", "In 11 random cases on flat metals, a wider cell changed barriers by a mean of 0.01 eV (3% of their mean size) and at most 0.07 eV, and adsorption energies by a mean of 0.04 eV (1% of their mean size) and at most 0.11 eV. In one more the two cells' lowest sites were unlike structures, 1.1 eV apart."], "meanings": "An adsorption energy is from the clean slab and the free atom, and is negative where the atom binds. A barrier for hopping is the highest saddle on the lowest route that was found from the adatom's lowest site to a copy of it, less that site's energy. A structure counts as rearranged, and not as a site, if an atom of the slab has left its place, or if the adatom lies over 2 Å below where it would touch the slab from above (by covalent radii).", "doubts": ["Some of these results are doubtful; see the notes after them."], "energies_eV": {"adsorption energy": {"RPBE": -5.535, "r²SCAN+rVV10": -5.416}}, "not_found": ["RPBE has no barrier for hopping in the easiest direction, as it didn't converge on the starting site."], "sites_and_saddles_in_RPBE": {"lowest site": {"place": "a fourfold hollow", "nearest_neighbours_A": "4 Fe at 2.55, 1 Fe at 3.01", "height_over_the_clean_slab's_outermost_atom_A": 1.58, "most_displaced_atom_of_the_slab": "Fe, by 0.04 Å", "adatom's_Bader_charge_e": 0.7, "adatom's_Hirshfeld_moment_muB_along_the_top_layer's": -1.24, "change_in_the_work_function_eV": -0.36, "atoms_around_the_adatom_A": "Zr 0.00 0.00 0.00; Fe -1.42 -1.43 -1.56; Fe -1.42 1.42 -1.57; Fe 1.43 -1.42 -1.56; Fe 1.43 1.42 -1.56; Fe 0.00 0.00 -3.01; Fe -2.86 0.00 -3.01; Fe 0.00 2.86 -3.01; Fe 0.00 -2.86 -3.01; Fe 2.86 0.00 -3.01"}}, "clean_surface": {"work_function_eV": {"RPBE": 3.71, "r²SCAN+rVV10": 3.82}, "top_layer's_d_band_centre_from_the_Fermi_level_eV": {"RPBE": {"Fe": -1.15}}, "largest_Hirshfeld_moment_of_an_atom_muB": {"RPBE": 3.12, "r²SCAN+rVV10": 3.29}}, "free_atom": {"moment_muB": {"RPBE": 2.0, "r²SCAN+rVV10": 4.0}, "note": "Each is that method's lowest state, while the real atom has 2 unpaired electrons (by ASE's table)."}, "notes_on_the_results": {"doubts": ["The search in RPBE stopped at its limit of paths or time, with rival routes untraced, so a barrier may be too high."]}, "run_times": ["r²SCAN+rVV10 relaxation of a bulk metal in the DFT code (1 atoms): 10 s on 8 vCPUs (AMD EPYC).", "r²SCAN+rVV10 relaxation of a clean slab (96 atoms): 678 s on 16 vCPUs (AMD EPYC).", "RPBE relaxation of a bulk metal in the DFT code (1 atoms): 7 s on 8 vCPUs (AMD EPYC).", "RPBE relaxation of a clean slab, 2 runs (96 atoms): 72 to 321 s each on 16 vCPUs (AMD EPYC).", "search for sites and paths on the learned potential PET-OMat-S v1.0.0 (97 atoms): 342 s on 8 vCPUs (AMD EPYC).", "RPBE single points that steer the search in the DFT code, 8 runs (97 atoms): 18 to 29 s each on one H100.", "search for sites and paths on the learned potential PET-OMat-S v1.0.0, corrected to the DFT points so far, 4 runs (97 atoms): 281 to 5,481 s each on 8 vCPUs (AMD EPYC, Intel Xeon).", "RPBE points that settle a minimum, and its search for lower states, in the DFT code, 12 runs (97 atoms): 44 to 189 s each on one H100.", "RPBE points that settle a saddle, and its search for lower states, in the DFT code, 13 runs (97 atoms): 72 to 357 s each on one H100.", "search for sites and paths on the learned potential PET-OMat-S v1.0.0, corrected to the DFT points so far, 8 runs (97 atoms): 782 to 8,718 s each on 16 vCPUs (AMD EPYC, Intel Xeon).", "RPBE single point of a clean slab, with the search for lower states, in the DFT code (96 atoms): 370 s on 16 vCPUs (AMD EPYC).", "RPBE states of a free atom in the DFT code (1 atoms): 22 s on 8 vCPUs (AMD EPYC).", "r²SCAN+rVV10 single point of a clean slab, with the search for lower states, in the DFT code (96 atoms): 722 s on 16 vCPUs (AMD EPYC).", "r²SCAN+rVV10 states of a free atom in the DFT code (1 atoms): 112 s on 8 vCPUs (AMD EPYC).", "r²SCAN+rVV10 points that settle a minimum, and its search for lower states, in the DFT code (97 atoms): 140 s on one H100."]}